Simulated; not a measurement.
{"material": "amorphous W₆₂Ta₂₇Ni₁₁", "family": "amorphous metals", "design": {"base": "W", "second": "Ni", "second_percent": 11, "third": "Ta", "third_percent": 27, "fourth": null, "fourth_percent": 0}, "nominal_atomic_percent": {"Ni": 11.0, "Ta": 27.0, "W": 62.0}, "method": "One cell of this glass, which learned potentials quenched from the melt and DFT then relaxed. One cell's values scatter about the glass's. So fast a quench leaves more disorder than a real glass has, and the composition may really crystallise or unmix. VASP then calculated the cells in r²SCAN at one k-point, without spin. A cell counts as relaxed if no force is over 0.15 eV/Å. For the moduli, our DFT code relaxed the atoms of this cell further, to a tolerance of 0.01 eV/Å, in r²SCAN at one k-point, at VASP's volume and with spin treated as in VASP. No atom moved by more than 0.02 Å. Our DFT code then relaxed the atoms again under each of six strains, at ±1%. A cell gives no moduli if an atom then moves by over 0.15 Å. One k-point is coarse for a metal, so a finer mesh could move the moduli either way. The moduli are Voigt's averages, an upper bound. Neighbours are counted within the mean of their solid-angle shells, and their means are over the atoms. The mean bond length averages each kind of bond's median. The formation energy is from the elements' crystals and molecules, whose runs had their own cutoff and k-meshes, with no correction.", "check_against_measurements": {"summary": "Against measurements on amorphous metals, this method's mean error, and its root-mean-square error in a change, were: density 3% high and 9% (31 cases); Young's modulus 9% low and 17% (58 cases, and 2 with no value). Over amorphous materials of all sorts, they were 1% high and 2% for 50 bond lengths, and 1% high and 13% for 53 coordination numbers. No formation energy or thermal conductivity was compared. Magnetisations were compared almost only for alloys rich in Fe, Co and Ni. The spins start parallel, so a dilute alloy can keep a moment here and really be no ferromagnet, as Co₄₅Y₅₅ did, with 0.12 T. Moduli for which DFT relaxed the atoms under strain, as here, weren't compared with measurements. In those that were, a learned potential proposed how the atoms shift, which relaxes them less fully, and so gives stiffer values. So this record's method is probably further below measured moduli, on average, than that comparison shows.", "properties": {"density": {"bar": "missed, with an error in a change of 9%, against a bar of 5.5% and 80% for predicting no change", "least_change_taken_as_resolved": "10%"}, "Young's modulus": {"bar": "unchecked", "least_change_taken_as_resolved": "22%"}}}, "atoms_in_the_cell": {"Ni": 11, "Ta": 26, "W": 60}, "density_g_per_cm3": 17.214, "youngs_modulus_gpa": 133.541, "mean_coordination": 12.68, "mean_bond_length_angstrom": 2.87, "formation_energy_ev_per_atom": 0.253, "bulk_modulus_gpa": 250.922, "shear_modulus_gpa": 47.311, "failures": [], "structure_from_the_learned_potential": {"cubic_cell_side_angstrom": 11.649, "positions_angstrom": {"Ni": [[11.547, 7.447, 3.81], [7.643, 4.501, 10.811], [1.376, 11.545, 10.115], [0.481, 9.314, 9.114], [8.448, 5.441, 5.83], [3.809, 8.17, 11.517], [9.314, 10.862, 11.114], [5.161, 6.712, 1.378], [0.197, 5.907, 11.484], [4.119, 0.405, 10.34], [1.065, 5.443, 6.772]], "Ta": [[1.702, 10.848, 2.657], [7.785, 1.376, 4.164], [3.875, 5.523, 3.112], [6.456, 10.705, 5.784], [10.924, 8.913, 11.244], [10.425, 6.892, 1.658], [10.649, 6.872, 6.222], [10.9, 0.369, 4.188], [7.848, 8.163, 5.883], [3.062, 5.633, 0.135], [4.555, 7.932, 5.566], [9.69, 9.037, 8.194], [3.644, 8.303, 2.653], [8.527, 6.567, 8.313], [10.754, 11.511, 9.218], [9.345, 1.896, 11.088], [4.927, 4.673, 9.409], [6.42, 8.781, 7.972], [4.114, 10.684, 0.966], [2.61, 0.731, 8.049], [3.182, 3.357, 4.623], [0.338, 3.264, 4.953], [0.543, 3.404, 0.23], [7.671, 4.019, 8.129], [6.178, 6.803, 10.389], [1.689, 4.994, 9.244]], "W": [[6.056, 8.925, 0.832], [1.681, 9.756, 0.195], [0.615, 10.48, 6.918], [7.469, 2.443, 1.266], [5.609, 2.922, 3.099], [2.237, 1.079, 0.391], [2.91, 9.839, 9.221], [4.752, 2.895, 7.499], [10.187, 2.585, 2.609], [6.32, 8.751, 3.386], [7.567, 6.59, 1.352], [3.963, 7.347, 8.746], [1.361, 7.596, 1.682], [7.928, 8.916, 10.406], [9.372, 2.04, 8.392], [7.137, 1.59, 6.975], [3.144, 3.384, 1.601], [1.866, 7.832, 7.269], [0.984, 4.883, 2.501], [1.671, 9.19, 4.807], [3.673, 1.091, 2.914], [5.311, 0.067, 8.303], [9.259, 2.849, 5.633], [9.265, 6.748, 10.863], [6.423, 2.196, 9.982], [1.852, 6.397, 4.682], [1.976, 0.667, 5.175], [8.912, 7.344, 3.727], [8.515, 10.251, 3.919], [3.247, 2.91, 10.335], [10.679, 4.247, 7.343], [4.725, 1.15, 5.538], [5.353, 9.695, 10.092], [9.576, 4.467, 0.929], [10.541, 9.294, 5.248], [9.004, 0.231, 1.78], [6.837, 11.574, 11.435], [8.511, 9.237, 1.42], [11.306, 6.8, 8.909], [1.736, 7.522, 10.324], [5.547, 4.306, 0.581], [0.435, 2.341, 9.444], [2.036, 3.13, 7.219], [6.098, 6.045, 7.148], [10.276, 4.379, 9.919], [3.624, 10.162, 6.753], [4.116, 10.47, 4.166], [1.155, 2.006, 2.746], [6.335, 3.787, 5.487], [4.97, 1.679, 0.626], [6.284, 11.474, 2.633], [7.987, 4.343, 3.294], [11.417, 0.389, 0.831], [9.246, 11.454, 6.441], [10.957, 9.562, 2.391], [7.865, 11.332, 8.865], [10.367, 5.111, 4.074], [11.536, 1.403, 6.89], [6.295, 6.212, 4.193], [3.651, 5.427, 6.557]]}}, "structure_relaxed_by_dft": {"cubic_cell_side_angstrom": 11.648, "positions_angstrom": {"Ni": [[11.626, 7.505, 3.704], [7.618, 4.438, 10.753], [1.346, 11.615, 10.073], [0.522, 9.385, 9.109], [8.507, 5.421, 5.9], [3.746, 8.192, 11.501], [9.384, 10.909, 11.289], [5.13, 6.682, 1.262], [0.103, 5.928, 11.442], [4.091, 0.333, 10.401], [1.007, 5.536, 6.735]], "Ta": [[1.623, 10.809, 2.708], [7.768, 1.379, 4.191], [4.011, 5.491, 3.078], [6.459, 10.682, 5.811], [10.876, 8.815, 11.198], [10.365, 6.862, 1.675], [10.712, 7.025, 6.187], [10.851, 0.413, 4.204], [7.871, 8.17, 5.868], [2.984, 5.64, 0.074], [4.575, 7.945, 5.592], [9.753, 9.061, 8.011], [3.583, 8.277, 2.639], [8.588, 6.579, 8.301], [10.706, 11.492, 9.219], [9.337, 1.868, 11.143], [4.808, 4.676, 9.329], [6.366, 8.758, 7.966], [4.084, 10.611, 1.05], [2.59, 0.721, 8.009], [3.282, 3.353, 4.626], [0.454, 3.245, 4.999], [0.527, 3.406, 0.229], [7.65, 4.044, 8.089], [6.152, 6.78, 10.379], [1.599, 4.984, 9.235]], "W": [[6.075, 8.888, 0.78], [1.641, 9.849, 0.154], [0.575, 10.488, 6.893], [7.435, 2.612, 1.243], [5.649, 3.03, 3.091], [2.262, 1.066, 0.396], [2.956, 9.876, 9.257], [4.752, 2.81, 7.52], [10.176, 2.684, 2.689], [6.291, 8.637, 3.365], [7.476, 5.994, 1.505], [3.955, 7.36, 8.759], [1.344, 7.579, 1.51], [8.043, 9.015, 10.262], [9.324, 2.077, 8.457], [7.133, 1.586, 6.994], [3.154, 3.354, 1.583], [1.895, 7.879, 7.245], [1.062, 4.975, 2.462], [1.733, 9.129, 4.848], [3.679, 1.079, 2.925], [5.294, 0.093, 8.349], [9.323, 2.82, 5.678], [9.079, 6.724, 10.97], [6.378, 2.196, 9.988], [1.918, 6.385, 4.649], [1.994, 0.641, 5.17], [8.949, 7.321, 3.738], [8.461, 10.23, 3.887], [3.194, 2.887, 10.337], [10.732, 4.257, 7.353], [4.735, 1.12, 5.558], [5.417, 9.661, 10.144], [9.624, 4.452, 0.862], [10.626, 9.415, 5.044], [8.961, 0.312, 1.848], [6.907, 11.566, 11.495], [8.476, 9.134, 1.39], [11.264, 6.816, 8.939], [1.734, 7.553, 10.241], [5.417, 4.284, 0.386], [0.395, 2.353, 9.44], [2.108, 3.213, 7.227], [6.118, 6.067, 7.178], [10.251, 4.379, 9.882], [3.605, 10.167, 6.753], [4.136, 10.447, 4.145], [1.163, 2.018, 2.757], [6.347, 3.746, 5.546], [5.012, 1.617, 0.664], [6.326, 11.46, 2.61], [8.115, 4.336, 3.485], [11.419, 0.471, 0.916], [9.208, 11.44, 6.467], [10.858, 9.598, 2.234], [7.845, 11.324, 8.88], [10.513, 5.158, 4.196], [11.516, 1.412, 6.94], [6.318, 6.152, 4.366], [3.616, 5.462, 6.565]]}}, "run_times": ["tight r²SCAN relaxation in our DFT code, 6 runs (97 to 103 atoms): 36 to 193 s each on 16 vCPUs (AMD EPYC, Intel Xeon).", "r²SCAN relaxations in our DFT code at a strain of each sign, 31 runs (97 to 103 atoms): 80 to 402 s each on 16 vCPUs (AMD EPYC, Intel Xeon)."]}